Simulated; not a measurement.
{"formula": "YNiIrGe2", "space_group": "I-4m2", "property": "electric field gradients and quadrupole couplings", "method": {"name": "r²SCAN", "program": "our DFT code", "known_error": "These runs use our DFT code's usual PAW data, as the ground state did."}, "notes": ["The gradients are for atoms at rest. Vzz is the tensor's principal value of largest size. A coupling is the size of eQVzz/h, for the isotope's tabulated quadrupole moment Q (Stone, IAEA, INDC(NDS)-0833, 2021).", "Spin–orbit coupling is left out, which can move the gradients at and beside Ir. In our tests it moved some heavy elements' by next to nothing, and Bi's in Bi₂Se₃ by over half.", "The gradients are those of the magnetic state, whose order, uneven filling of the orbitals or slight distortion can give a site a gradient or an asymmetry that the structure's symmetry forbids. Where it makes a site's atoms differ, the largest is given. An NQR line leaves out the hyperfine field of that order, which would split it.", "The remaining notes are on the crystal's structure and ground state.", "r²SCAN can give a metal moments that are too large, or that the real one lacks, and can choose the wrong order."], "caution": "Some of these results are doubtful; see the notes after them.", "structure": {"cell": {"a": 4.055, "c": 10.256}, "sites": [["Y", "2a", 0, 0, 0], ["Ni", "2c", 0, 0.5, 0.25], ["Ir", "2d", 0, 0.5, 0.75], ["Ge", "4e", 0, 0, 0.3781]], "relaxed_in": "r²SCAN", "starting_structure": "a calculated one from the Alexandria database"}, "values": {"sites": {"Y": {"Vzz_1e21_V_per_m2": -2.25, "asymmetry": 0.0}, "Ni": {"Vzz_1e21_V_per_m2": -2.33, "asymmetry": 0.0, "isotope": "61Ni", "quadrupole_coupling_size_MHz": 9.11, "highest_NQR_line_MHz": 4.56}, "Ir": {"Vzz_1e21_V_per_m2": -10.1, "asymmetry": 0.0, "Vzz_axis": "along c", "isotope": "191Ir", "quadrupole_coupling_size_MHz": 199, "highest_NQR_line_MHz": 99.6}, "Ge": {"Vzz_1e21_V_per_m2": -5.42, "asymmetry": 0.81, "isotope": "73Ge", "quadrupole_coupling_size_MHz": 25.7, "highest_NQR_line_MHz": 4.05}}}, "ground_state": {"method": "r²SCAN", "program": "our DFT code", "energy_above_hull_meV_per_atom": 79, "magnetic_order": "antiferromagnetic"}, "notes_on_the_results": {"notes": ["By Löwdin's projections in our DFT code, Ir's d orbitals hold 8.14 electrons, and dxy + dx²−y² − (dxz + dyz)/2 − dz² is −0.08, with z along the axis of Vzz. These counts move charge from anions to cations, so they compare only between sites with like neighbours, and to about 0.03 electron. A positive imbalance makes Vzz more positive, but uneven p orbitals, which aren't counted, often outweigh it.", "The gradient at Ir is less sure than the known error says.", "The gradient at Ni is less sure than the known error says. In our repeats of gradients over 0.3 × 10²¹ V/m² that passed our other checks, our DFT code's and VASP's sizes differed by over a quarter at 17 of 48 sites of Ni, against 4% of the sites of most other elements.", "At Y, Ni and Ge, a coarser mesh of k-points may change the gradient by up to a quarter, or by 0.04 × 10²¹ V/m² where it is small.", "Where the asymmetry is near 1, Vzz's sign and axis say little.", "The remaining notes are on the crystal's structure and ground state.", "The crystal lies 79 meV per atom above another structure of this formula, one built by analogy with a form of CeNiIrGe₂, in space group P4/nmm."]}, "run_times": {"this_property": ["Our DFT code, r²SCAN single point with electric field gradients (10 atoms, 2,312 k-points, spin-polarised): 3.1 min on 16 vCPUs (Intel Xeon).", "Our DFT code, r²SCAN single point with electric field gradients on a coarser k-mesh as a check (10 atoms, 1,152 k-points, spin-polarised): 3.8 min on 4 vCPUs (Intel Xeon).", "Our DFT code, r²SCAN single point (10 atoms, 576 k-points, spin-polarised): 35 s on 16 vCPUs (AMD EPYC).", "Together these used 75 vCPU-minutes."]}}